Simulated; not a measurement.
{"formula": "SrUTaO6", "space_group": "P-31c", "property": "magnetic ground state among collinear orders", "method": {"name": "r²SCAN+U (U = 1 eV on uranium)", "program": "dft", "known_error": "On oxides and halides of Ce and uranium we have tested it on only two measured magnets, which are too few to give its error."}, "notes": ["The moments are spins alone, and a site's is that within a sphere whose radius is about 0.4 of its atom's shortest bond.", "The values with spin–orbit coupling rest on a further run, with no atom moved and the spins started along c. All the others leave it out. A small change in an actinide's spin doesn't show that the coupling matters little.", "The moments on uranium are the spins alone, without the orbital moment, which opposes the spin and is usually as large or larger. The real moments on uranium, and their order, may be quite different, or they may vanish.", "This is the lowest state found from seven collinear starts.", "In our tests on UO₂, CeO₂ and CeF₃, the gap in r²SCAN+U was about 1 to 3 eV too narrow (against the measured gaps in Chen and Kaltsoyannis, J. Phys. Chem. C 126, 11426, 2022; Lukens et al., Chemical Science, 2023; and Itoh et al., Journal of Luminescence, 2009).", "With spin–orbit coupling a gap in r²SCAN+U is usually too narrow, so it needn't be nearer the real one than the gap without."], "caution": "Some of these results are doubtful; see the notes after them.", "values": {"magnetic_order": "ferromagnetic", "kind_of_order_is_decided_in_this_method": false, "net_moment_μB_per_formula_unit": 1.0, "magnetisation_T": 0.083, "site_moments_μB": {"U": 0.9}, "with_spin_orbit": {"sizes_of_spin_moments_μB": {"U": 0.83}, "net_spin_moment_μB_per_formula_unit": 0.93}, "without_it_on_the_same_k_points": {"sizes_of_spin_moments_μB": {"U": 0.9}, "net_spin_moment_μB_per_formula_unit": 1.0}}, "structure": {"cell": {"a": 5.603, "c": 10.299}, "sites": [["Sr", "2b", 0, 0, 0], ["U", "2c", "1/3", "2/3", 0.25], ["Ta", "2d", "2/3", "1/3", 0.25], ["O", "12i", 0.0209, 0.3827, 0.6449]], "relaxed_in": "r²SCAN+U (U = 1 eV on uranium)", "starting_structure": "a calculated one from the Alexandria database"}, "ground_state": {"method": "r²SCAN+U", "program": "dft", "energy_above_hull_meV_per_atom": 48}, "notes_on_the_results": {"notes": ["The lowest orders that were compared lie within 1 meV per magnetic atom of each other, so in this method the crystal would order only below about 10 K, if at all, unless other pairs of spins couple more strongly.", "The magnetic order is undecided, since the lowest states are too close to rank with confidence. One of them has opposed spins and no net moment, and the values are for another.", "The electrons with a U may settle in several states, and this is the lowest that a search found in this cell."]}}